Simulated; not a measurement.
{"series": "Mn in place of Ga at the dislocations of GaSb", "what_changes": "the dislocation", "about": "These values are gathered from the members' own records, and the series may have further members that aren't given here. A pair of members is compared in the methods that have both. The methods disagree on it if two put it in opposite orders, each by more than any stated margin, and it's otherwise too close to tell if one is within that margin. Signs are counted likewise. A percentage is null where the mean size is within the margin. Agreement between methods doesn't show that they're right.", "quantities": [{"quantity": "the binding energy at the best place found, with the Fermi level at mid-gap unless a note says otherwise, in eV (positive for attraction)", "methods_and_checks": ["Plane-wave PAW DFT, on periodic arrays of dislocations 1 to 4 nm apart. r²SCAN relaxed the structures, and the other methods are single points. This kind of calculation missed its small check against measurements. In Si, r²SCAN binds neutral O 44% and neutral B 90% more strongly than measured, and neutral Au 53% more weakly, though measurements average over sites. A weaker check of sites, mostly against images of nitride alloys, passed with 9 of 10: in eight cases in GaN, AlN and diamond (four from one experiment) r²SCAN puts the solute on the observed side of the core, as its size alone would, and in GaN it picks the dislocation that gathers more Al, but not the one that gathers more Mg. Binding energies in other hosts, and the charge levels, are unchecked."], "members": [{"member": "90° Shockley partial (Ga core; double period)", "note": "Its charge is −1 at the core and −1 in the perfect crystal. Its record lists doubts."}, {"member": "90° Shockley partial (Sb core; double period)", "note": "Its charge is −1 at the core and −1 in the perfect crystal. In r²SCAN the clean cell would itself take up charge at that Fermi level, so the neutral line isn't the true reference there. Its record lists other doubts.", "r²SCAN": 0.57, "HSE06": 0.63, "dielectric-dependent r²SCAN hybrid": 0.6}, {"member": "30° Shockley partial (Ga core)", "note": "Its charge is −1 at the core and −1 in the perfect crystal. Its record lists doubts.", "HSE06": 0.19, "dielectric-dependent r²SCAN hybrid": 0.18}, {"member": "30° Shockley partial (Sb core)", "note": "Its charge is −1 at the core and −1 in the perfect crystal. Its record lists doubts.", "r²SCAN": 0.43, "HSE06": 0.47, "dielectric-dependent r²SCAN hybrid": 0.45}]}]}